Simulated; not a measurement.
{"property": "formation energy and charge levels of a defect in a 2D semiconductor or insulator", "host": "monolayer WTe₂ (2H)", "formula": "WTe2", "defect": "Ta on a site of W", "symbol": "Ta_W", "series": ["Atoms on a site of W, in monolayer WTe₂, with what is put in changing", "Monolayers with Ta on the site of a cation, with the host changing"], "method": "Plane-wave PAW DFT in our DFT code, on a free-standing monolayer that repeats only in its plane, with no symmetry and no vibrations. r²SCAN+rVV10 made 60 rough relaxations in a cell of 36 sites at one k-point, from different sites, remade bonds, random moves and net spins, and from the lowest neutral shapes among 120 relaxations in the learned potential PET-MAD and in another. r²SCAN+rVV10 relaxed the lowest few at each charge in the main cell of 108 sites at Γ, and HSE06, which has no dispersion here, relaxed the lowest few of those, and each charge's shape at the next. r²SCAN+rVV10 also tried HSE06's lowest. rev-vdW-DF2 relaxed only r²SCAN+rVV10's lowest, or failing that HSE06's. Each of these three functionals has its own lattice, which is held. Forces were brought under 0.025 eV/Å. The charges from −2 to +2 were tried. The screened hybrid is a single point on HSE06's structure. It is r²SCAN with a share of exact exchange that follows the sheet's calculated screening, from 5% at short range to 100% at long range. Spin–orbit coupling is only in the values that name it, which are single points with any moment along the normal. Each listed charge's lowest state in the main cell was tested by our DFT code's search for lower electronic states. A charged cell is corrected to a lone defect by our own form of the dielectric-slab correction (after Komsa and others, Phys. Rev. X 4, 031044), with r²SCAN+rVV10's static polarisabilities and the far atoms' potentials.", "lab_check_and_known_error": "This kind missed its lab check for levels, sites and ionisation energies, and passed it for the type of doping. The levels were measured by tunnelling in Mo and W dichalcogenides on substrates, while these sheets are free, and are themselves uncertain by 0.1 to 0.35 eV. With spin–orbit shifts added, HSE06's one-electron levels missed 21 measured depths by 0.30 eV on average (14% of the gap, against a mark of 10%), mostly by being shallower, and ordered 87% of clearly different pairs rightly. Its charge transition levels missed 12 by 0.29 eV (15%), the screened hybrid's by 0.27 (14%), and both ordered only 55% rightly. HSE06 had the measured type of doping in 24 of 26 cases, and the site, shape or spin in 10 of 14, some of them measured on thicker crystals, and two hosts' ionisation energies missed by 3% on average. Before doubtful measurements were set aside those were 25 of 29, 10 of 15 and, for three hosts, 6%. No formation energy was checked against a measurement. In r²SCAN+rVV10, and mostly in Mo and W dichalcogenides, a cell about twice as large moved formation energies and levels by 0.02 eV on average (under 1% of the mean energy or gap), though a shallow carrier's can move by 0.2. In that functional VASP repeated 49 formation energies to 0.02 eV on average (0.7% of their mean size), and 99 levels to under 0.01 eV (0.3% of the gap). In 59 cases from across this kind, a search with three times the starts found an HSE06 state that was over 0.1 eV lower (4% of a typical gap) at 10 of 195 charges, by up to 0.85 eV, though at none in a Mo or W dichalcogenide.", "definitions": "A defect counts as named while its guests stay near their sites and no other atom leaves its own by most of a bond. Other defects of the same atoms, such as swaps, weren't searched in full. Charge transition levels are thermodynamic, between the lowest shapes and spins found at each charge, and include the weakly screened energy of charging a sheet in vacuum. Of the band gaps, only the screened hybrid's and G₀W₀'s have that energy too, so a level just beyond another method's edge (a negative depth) can be inside a free sheet's gap. The screened hybrid's depths can be a few tenths of an eV too large, as its gap is mostly wider than G₀W₀'s and lacks spin–orbit coupling. A substrate or a dielectric would narrow the gap, and make donors and acceptors shallower. A carrier spreads over the cell if its mean weight on the outer half of the atoms is over 60% of that on all. A charge that is only such a carrier isn't counted, and a method that doesn't hold a charge has no value for its levels. A defect that is positive at mid-gap acts as a donor, and one that is negative as an acceptor, while a neutral one may still be a deep trap. There two charges are given where a level lies within 0.1 eV, and a neutral defect's spread carrier counts as given up. The screening length is 2π times the in-plane polarisability. One-electron levels are Kohn–Sham eigenvalues above that method's valence band, aligned by the far atoms with no charge correction. They're among the ten bands on either side of the last filled one, less those that spread over the cell. Without spin or spin–orbit coupling each holds two electrons. HSE06's solid reservoirs have r²SCAN+rVV10's cells, which are scaled to its own minimum unless they hold layers, chains or molecules. In a limit that is rich in one of the host's elements, the monolayer sets the other's, and no further compound is considered. A method in which the monolayer is unstable against its elements has no such limits. Heights count from the bent sheet, and nearest atoms are in Å from the defect's middle, with z along the normal. Moments are Hirshfeld's. A small v is a vacancy.", "notes": ["This semiconducting 2H form of WTe₂ is metastable. In r²SCAN+rVV10 the 1T′ monolayer is 0.12 eV lower for each formula unit.", "At the charge +2, r²SCAN+rVV10 didn't hold a further hole at the defect.", "At the charge -2, r²SCAN+rVV10 didn't hold a further electron at the defect.", "In the screened hybrid the charge +1 is stable over less than 0.15 eV, which is within the method's error."], "host_values": {"lattice_constants_Å": {"HSE06": [3.52], "r²SCAN+rVV10": [3.538], "rev-vdW-DF2": [3.541]}, "bonds_in_HSE06_Å": {"W–Te": [2.71]}, "band_gap_eV": {"HSE06": 1.53, "screened hybrid": 1.9, "r²SCAN+rVV10": 1.18, "rev-vdW-DF2": 1.1, "r²SCAN+rVV10 with spin–orbit coupling": 0.86, "G₀W₀ from r²SCAN, on HSE06's structure": 1.71}, "valence_band_from_the_vacuum_eV": {"HSE06": -5.0, "screened hybrid": -5.2, "r²SCAN+rVV10": -4.88, "rev-vdW-DF2": -4.9, "r²SCAN+rVV10 with spin–orbit coupling": -4.59}, "static_screening_length_in_r²SCAN+rVV10_Å": 61.4, "carriers_trapped_by_the_perfect_sheet": {"about": "In the same cells and methods, the sheet with no defect was searched for a pair of holes or of electrons that traps itself, from joined atoms and broken bonds, and in HSE06 for a single carrier, from a few distortions. A positive depth means that they are lower trapped than in the band, and a negative one that the state is metastable. No barrier to trapping was calculated, and none of this was checked against a measurement.", "states": [{"carriers": "an electron", "structure_in_HSE06": "No bond is made or broken. The largest moment is 0.49 μB, on W.", "transition": "(0/-1)", "below_the_conduction_band_eV": {"HSE06": -0.28, "screened hybrid": -0.08}}]}, "formation_energy_eV_per_formula_unit": {"HSE06": -0.39, "r²SCAN+rVV10": 0.01, "rev-vdW-DF2": 0.06}}, "formation_energy_when_neutral_eV": {"from bcc Ta and bcc W": {"HSE06": -0.85, "r²SCAN+rVV10": -0.86, "rev-vdW-DF2": -0.69}, "on the two limits": "They are lower bounds, since a guest's own compounds with the host's elements may form first, which can raise them by several eV.", "W-rich, with Ta from bcc Ta": {"HSE06": -0.85}, "Te-rich, with Ta from bcc Ta": {"HSE06": -1.24}}, "charge_with_the_Fermi_level_at_mid_gap": {"HSE06": "-1", "screened hybrid": "-1", "r²SCAN+rVV10": "-1", "rev-vdW-DF2": "-1"}, "charges_stable_within_the_gap": {"HSE06": [0, -1], "screened hybrid": [1, 0, -1]}, "charge_transition_levels": [{"transition": "(+1/0)", "caution": "Some of these results are doubtful; see the notes after them.", "from_the_vacuum_eV": {"HSE06": -5.17, "screened hybrid": -5.13, "r²SCAN+rVV10": -5.09}, "above_the_valence_band_eV": {"HSE06": -0.17, "screened hybrid": 0.08, "r²SCAN+rVV10": -0.21}, "below_the_conduction_band_eV": {"HSE06": 1.7, "screened hybrid": 1.83, "r²SCAN+rVV10": 1.38}, "notes_on_the_results": {"caution": ["The defect overlaps its images, so this value depends on the cell's size. In r²SCAN+rVV10 it moves by -0.18 eV from Γ to the zone's boundary."]}}, {"transition": "(0/-1)", "caution": "Some of these results are doubtful; see the notes after them.", "from_the_vacuum_eV": {"HSE06": -4.55, "screened hybrid": -4.53, "r²SCAN+rVV10": -4.51, "rev-vdW-DF2": -4.54, "r²SCAN+rVV10 with spin–orbit coupling": -4.27}, "above_the_valence_band_eV": {"HSE06": 0.44, "screened hybrid": 0.67, "r²SCAN+rVV10": 0.37, "rev-vdW-DF2": 0.35, "r²SCAN+rVV10 with spin–orbit coupling": 0.32}, "below_the_conduction_band_eV": {"HSE06": 1.08, "screened hybrid": 1.23, "r²SCAN+rVV10": 0.81, "rev-vdW-DF2": 0.74, "r²SCAN+rVV10 with spin–orbit coupling": 0.54}, "notes_on_the_results": {"caution": ["In r²SCAN+rVV10 with spin–orbit coupling a carrier spreads over the cell, unlike in HSE06."]}}], "agreement_of_the_methods": "HSE06, r²SCAN+rVV10 and rev-vdW-DF2 agree on the sign of the formation energy from the elements, and span 0.17 eV, or 20% of the largest. HSE06, screened hybrid, r²SCAN+rVV10 and rev-vdW-DF2 agree on its charge at mid-gap. From the vacuum, the 3 functionals' (+1/0) levels span 0.08 eV, or 5% of HSE06's gap. From the vacuum, the 4 functionals' (0/-1) levels span 0.04 eV, or 3% of HSE06's gap.", "states": [{"charge": 1, "method": "HSE06", "net_spin_μB": 0, "structure": "One Ta lies 0.08 Å sideways from a site of W, with 6 Te at 2.73 (×2) and 2.77 (×4) Å and 6 W at 3.42 (×2), 3.55 (×2) and 3.69 (×2) Å.", "Bader_charges_e": ["Ta +1.31"], "one_electron_levels_in_the_gap_eV": {"HSE06": ["0.22: empty, 63% on W, 30% on Te, 6% on Ta"]}, "charge_correction_eV": 0.62, "nearest_atoms": ["Ta 0.00 0.00 0.00", "Te -1.72 -1.00 1.86", "Te -1.73 -1.00 -1.87", "Te 0.07 2.12 1.79", "Te 1.87 -1.00 1.79", "Te 0.07 2.12 -1.79", "Te 1.87 -1.00 -1.79", "W -3.41 0.06 0.00", "W -1.66 -2.99 0.00", "W -1.73 3.09 0.00", "W 1.82 -3.05 0.00", "W 1.83 3.20 0.00", "W 3.69 -0.02 0.00"]}, {"charge": 0, "method": "HSE06", "net_spin_μB": 1, "structure": "One Ta lies 0.06 Å sideways from a site of W, with 6 Te at 2.74 (×2) and 2.77 (×4) Å and 6 W at 3.46 (×2), 3.55 (×2) and 3.65 (×2) Å.", "largest_moments_μB": ["W 0.21", "W 0.21", "Ta 0.08", "W 0.05", "W 0.05"], "Bader_charges_e": ["Ta +1.31"], "one_electron_levels_in_the_gap_eV": {"HSE06": ["0.35: down, empty, 61% on W, 30% on Te, 9% on Ta"], "r²SCAN+rVV10 with spin–orbit coupling": []}, "nearest_atoms": ["Ta 0.00 0.00 0.00", "Te 1.75 -1.01 1.85", "Te 1.75 -1.01 -1.85", "Te -0.05 2.10 1.80", "Te -1.85 -1.00 1.80", "Te -0.05 2.11 -1.80", "Te -1.85 -1.01 -1.80", "W 1.70 -3.01 0.00", "W 3.46 0.03 0.00", "W -1.81 -3.05 0.00", "W 1.74 3.10 0.00", "W -1.81 3.17 0.00", "W -3.65 -0.01 0.00"]}, {"charge": -1, "method": "HSE06", "net_spin_μB": 0, "structure": "One Ta lies on a site of W, with 6 Te at 2.76 Å and 6 W at 3.54 Å.", "Bader_charges_e": ["Ta +1.31"], "one_electron_levels_in_the_gap_eV": {"HSE06": [], "r²SCAN+rVV10 with spin–orbit coupling": []}, "charge_correction_eV": 0.67, "nearest_atoms": ["Ta 0.00 0.00 0.01", "Te 0.00 2.07 -1.81", "Te 1.79 -1.03 -1.81", "Te -1.79 -1.03 -1.81", "Te 0.00 2.07 1.82", "Te -1.80 -1.03 1.82", "Te 1.79 -1.03 1.83", "W -1.78 -3.06 0.00", "W 1.78 -3.06 0.01", "W 3.54 0.00 0.01", "W -3.54 0.00 0.00", "W -1.77 3.07 0.00", "W 1.77 3.07 0.01"]}], "run_times": ["r²SCAN+rVV10 single point in our DFT code (36 atoms): 15 s on 4 vCPUs (AMD EPYC).", "r²SCAN+rVV10 rough relaxations of the search, up to eight in turn, in our DFT code, 15 runs (36 atoms): 98 to 2,605 s each on 4 vCPUs (AMD EPYC, Intel Xeon).", "relaxations with a learned potential, and not DFT (36 atoms): 9 s on one shared H100.", "relaxations with the learned potential PET-MAD, and not DFT (36 atoms): 68 s on 16 vCPUs (Intel Xeon).", "r²SCAN+rVV10 single point in our DFT code, 5 runs (108 atoms): 45 to 335 s each on 16 vCPUs (AMD EPYC, Intel Xeon).", "r²SCAN+rVV10 relaxation in our DFT code, 9 runs (108 atoms): 109 to 656 s each on 16 vCPUs (AMD EPYC, AMD EPYC 9755, Intel Xeon).", "HSE06 single point in our DFT code (108 atoms): 13 s on one H100.", "HSE06 relaxation in our DFT code, 3 runs (108 atoms): 456 to 1,095 s each on 16 vCPUs (AMD EPYC 9755).", "HSE06 relaxation in our DFT code (108 atoms): 27 s on one H100.", "HSE06 search for a lower electronic state in our DFT code, 3 runs (108 atoms): 60 to 89 s each on one H100.", "r²SCAN+rVV10 search for a lower electronic state in our DFT code, 3 runs (108 atoms): 514 to 4,381 s each on 16 vCPUs (Intel Xeon).", "screened hybrid single point in our DFT code (108 atoms): 33 s on one H200.", "screened hybrid single point with a search for a lower electronic state in our DFT code, 3 runs (108 atoms): 53 to 147 s each on one H100.", "rev-vdW-DF2 single point in our DFT code (108 atoms): 26 s on 16 vCPUs (AMD EPYC).", "rev-vdW-DF2 relaxation with a search for a lower electronic state in our DFT code, 3 runs (108 atoms): 52 to 481 s each on 16 vCPUs (AMD EPYC, Intel Xeon).", "r²SCAN+rVV10 spin–orbit single point in our DFT code (108 atoms): 17 s on one H200.", "r²SCAN+rVV10 spin–orbit single point with a search for a lower electronic state in our DFT code, 3 runs (108 atoms): 28 to 53 s each on one H100."]}